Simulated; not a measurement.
{"case": "F as an interstitial at the interface of Si₀.₅Ge₀.₅ on Si(111)", "method": "The results below are calculated by density functional theory, and not measured. Each follows the name of its functional. The learned potential PET-MAD relaxed 289 starting structures. From its lowest, the roomiest holes and displacements of the best, r²SCAN in our DFT code (PAW, 500 eV, Gaussian smearing of 0.1 eV) relaxed 43 to 0.02 eV/Å on a shifted 3×3 k-mesh, and gave the listed sites' values on 9×9. The cell keeps the clean superlattice's size. HSE06, also in our DFT code, ran on the whole cell at r²SCAN's structures. Its value is its difference from r²SCAN on 3×3, added to r²SCAN's. Taking that on 2×2 instead moves the energies and shifts that are given by up to 0.01 eV. Band edges are the bulk crystal's in the same functional, placed in the cell by the potential at its atoms. For the lower density, only each region's lowest site, and any undistorted rival of a distorted one, were relaxed again by r²SCAN in a wider cell, with spin where they had it and values on 4×4. The meshes leave a change of under about 0.03 eV between the densities unresolved. A site has spin only where a moment is given. Nothing has spin–orbit coupling.", "check_against_measurements": "Eight partition energies, of B, P and As between Si or Ge and SiGe and of Be and Zn at junctions on GaAs and InP, were compared with values worked out from measured concentrations, after scaling to the measured alloy where that differed. r²SCAN had the preferred side right in all eight and missed them by 0.05 eV (root mean square), and HSE06 by 0.07 eV, against 0.12 eV for guessing no preference. Arsenic was tested only against Ge, and the values on Si are means over two ordered alloys, of which that with 25% Ge gave P no preference. No measurement tested the segregation energies to the interface itself, the shifts, the offsets, any interstitial, any other dopant or host, or any other sort of junction.", "numerical_checks": "In 13 cases at such junctions, r²SCAN single points in VASP came within 0.02 eV of our DFT code's for one segregation energy each and any shift, and a finer k-mesh moved those by up to 0.02 eV. A longer search found no lower site for that energy. In eight more, with Li, Na, Cu, Br, Tl, Pb, Sc and Cd, r²SCAN in VASP came within 0.03 eV.", "limits": "This is one ordered interface at 0 K, with one dopant atom in each cell. It has no steps, dislocations, vacancies, clusters or second phases, which can dominate a real sample, and nothing tests whether so much of the dopant would dissolve.", "interface": "Calculated figures here are r²SCAN's, unless another method is named. The cell is a coherent (111) superlattice of 28 Å of Si and 29 Å of Si₀.₅Ge₀.₅, in the diamond structure, at r²SCAN's lattice constant of Si (a = 5.444 Å). The Si₀.₅Ge₀.₅ is compressed by 1.9% in the plane. The Si₀.₅Ge₀.₅ is an ordered stand-in for the random alloy, in which every atom has two Ge and two Si neighbours. The interfaces lie between bilayers. The atoms and the period were relaxed in r²SCAN from the ideal lattice's sites. No intermixed or stepped interface was tried, and there are no dislocations.", "definitions": "The segregation energy is that of the cell with F on the lowest site found at the interface, less that with it on the lowest found in one side's interior, both as an interstitial. It is negative where the dopant prefers the interface, which reaches from about 3.1 Å under the boundary to 3.2 Å over it. The boundary is the height at which Si, below, meets Si₀.₅Ge₀.₅. The energies in sites count from that lowest site at the interface. Every cell is neutral and has one dopant, so in an interior too the dopants form a sheet. Its carriers can pass to the other side, 1 to 2 nm away, so that reference isn't a bulk crystal's at a set Fermi level. The shift is the rise that the dopant gives to the bands of Si₀.₅Ge₀.₅ against those of Si, from the electrostatic potential at each side's deep atoms, followed along its slope to the boundary. Only one of the cell's two interfaces is doped. An offset is the edge of Si₀.₅Ge₀.₅ less that of Si. F was also tried in place of Ge or Si, with DFT only where the potential put that near the lowest. Sites that replace different atoms are compared at the chemical potentials that the crystals Si and SiGe set.", "warnings": ["The alloy is one ordered arrangement. In r²SCAN two such alloys on Si departed from a steady trend with Ge by about 0.1 eV in the conduction offset and 0.06 eV in donors' energies, so smaller values needn't have a random alloy's sign."], "dopant_density_in_1e14_per_cm2": 1.95, "segregation_energy_eV": {"from the interior of Si": {"r2SCAN": -0.02, "HSE06": -0.03}, "from the interior of Si₀.₅Ge₀.₅": {"r2SCAN": -0.01, "HSE06": -0.01}}, "band_offset_shift_eV": {"r2SCAN": null, "HSE06": null}, "lowest_site_at_the_interface": {"relaxed_in": "r2SCAN", "place": "the interface", "sort": "as an interstitial", "height_over_the_boundary_A": 0.0, "neighbours": "2 Si at 1.77 to 1.78 Å"}, "partition_energy_eV": {"inside Si₀.₅Ge₀.₅ less inside Si": {"r2SCAN": -0.02, "HSE06": -0.02}}, "band_offsets_eV": {"r2SCAN": {"clean": {"valence": 0.41, "conduction": 0.07}}, "HSE06": {"clean": {"valence": 0.45, "conduction": 0.04}}}, "at_a_lower_density_in_r2SCAN": {"dopant_density_in_1e14_per_cm2": 0.65, "segregation_energy_eV": {"from the interior of Si": -0.04, "from the interior of Si₀.₅Ge₀.₅": 0.11}, "band_offset_shift_eV": null, "neighbours_at_the_interface": "2 Si at 1.75 to 1.77 Å"}, "sites": [{"relaxed_in": "r2SCAN", "place": "the interior of Si", "sort": "as an interstitial", "height_over_the_boundary_A": -15.7, "neighbours": "2 Si at 1.77 Å", "counts_as_the_interface": false, "energy_eV": {"r2SCAN": 0.02, "HSE06": 0.03}}, {"relaxed_in": "r2SCAN", "place": "the interface", "sort": "as an interstitial", "height_over_the_boundary_A": -3.1, "neighbours": "2 Si at 1.77 to 1.78 Å", "counts_as_the_interface": true, "energy_eV": {"r2SCAN": 0.04}, "band_offset_shift_eV": {"r2SCAN": null}}, {"relaxed_in": "r2SCAN", "place": "the interface", "sort": "as an interstitial", "height_over_the_boundary_A": -1.3, "neighbours": "2 Si at 1.77 Å", "counts_as_the_interface": true, "energy_eV": {"r2SCAN": 0.25}, "band_offset_shift_eV": {"r2SCAN": null}}, {"relaxed_in": "r2SCAN", "place": "the interface", "sort": "as an interstitial", "height_over_the_boundary_A": 0.0, "neighbours": "2 Si at 1.75 to 1.80 Å", "counts_as_the_interface": true, "energy_eV": {"r2SCAN": 0.0, "HSE06": 0.01}, "band_offset_shift_eV": {"r2SCAN": null, "HSE06": null}}, {"relaxed_in": "r2SCAN", "place": "the interface", "sort": "as an interstitial", "height_over_the_boundary_A": 0.0, "neighbours": "2 Si at 1.77 to 1.78 Å", "counts_as_the_interface": true, "energy_eV": {"r2SCAN": 0.0, "HSE06": 0.0}, "band_offset_shift_eV": {"r2SCAN": null, "HSE06": null}}, {"relaxed_in": "r2SCAN", "place": "the interior of Si₀.₅Ge₀.₅", "sort": "as an interstitial", "height_over_the_boundary_A": 15.7, "neighbours": "1 Si at 1.76 Å", "counts_as_the_interface": false, "energy_eV": {"r2SCAN": 0.09}}, {"relaxed_in": "r2SCAN", "place": "the interior of Si₀.₅Ge₀.₅", "sort": "as an interstitial", "height_over_the_boundary_A": 16.1, "neighbours": "2 Si at 1.78 to 1.79 Å", "counts_as_the_interface": false, "energy_eV": {"r2SCAN": 0.01, "HSE06": 0.01}}], "change_in_an_electrons_potential_energy": {"about": "In r²SCAN, with the dopant on that lowest site: the median over the other atoms in slices of 4 Å, against the deep atoms of Si.", "height_over_the_boundary_A": [-27, -22, -17, -14, -10, -6, -2, 2, 6, 10, 15, 18, 22, 26], "eV": [0.01, 0.02, 0.02, 0.01, -0.01, -0.15, -0.33, -0.39, -0.25, -0.13, -0.09, -0.06, -0.04, -0.01]}, "why_null": ["For r²SCAN's shift, HSE06's shift, the lower density's shift and a shift in sites: the doped cell has a partly filled band or bent bands, so that the shift depends on where it's read."], "structures": {"about": "Cartesian positions in Å, both relaxed in r²SCAN. The doped one has the lowest site at the interface, and began from PET-MAD's relaxed structure. Atoms count from 1.", "cell": [[7.6995, 0.0, 0.0], [-3.8497, 6.668, 0.0], [0.0, 0.0, 57.3353]], "boundary_z": 27.82, "clean": ["Si 3.849 0.006 0.681", "Si -1.934 3.334 0.719", "Si 1.935 3.334 0.684", "Si 0.000 -0.005 0.722", "Si 0.005 2.226 1.476", "Si -1.918 5.559 1.490", "Si 1.918 5.554 1.479", "Si 3.846 2.219 1.494", "Si 0.002 2.225 3.837", "Si -1.921 5.558 3.847", "Si 1.920 5.555 3.838", "Si 3.847 2.220 3.849", "Si 1.923 1.111 4.634", "Si 5.777 1.110 4.624", "Si 3.849 4.446 4.624", "Si 0.001 4.444 4.634", "Si 1.923 1.111 6.990", "Si 5.776 1.111 6.983", "Si 3.849 4.446 6.983", "Si 0.000 4.444 6.989", "Si 3.850 0.000 7.771", "Si -1.926 3.333 7.771", "Si 1.926 3.334 7.774", "Si -0.001 -0.001 7.773", "Si 3.849 0.000 10.129", "Si -1.926 3.333 10.129", "Si 1.925 3.334 10.131", "Si -0.001 -0.001 10.130", "Si -0.001 2.222 10.915", "Si -1.925 5.556 10.915", "Si 1.924 5.556 10.916", "Si 3.849 2.222 10.916", "Si -0.001 2.222 13.273", "Si -1.926 5.556 13.273", "Si 1.924 5.556 13.273", "Si 3.849 2.222 13.273", "Si 1.924 1.111 14.059", "Si 5.774 1.111 14.059", "Si 3.849 4.445 14.059", "Si -0.001 4.445 14.059", "Si 1.924 1.111 16.417", "Si 5.773 1.111 16.415", "Si 3.848 4.445 16.417", "Si -0.001 4.445 16.416", "Si 3.849 -0.001 17.203", "Si -1.925 3.333 17.201", "Si 1.923 3.334 17.203", "Si -0.002 0.000 17.202", "Si 3.849 -0.001 19.561", "Si -1.926 3.333 19.558", "Si 1.922 3.334 19.561", "Si -0.003 0.000 19.558", "Si -0.002 2.221 20.348", "Si -1.928 5.556 20.342", "Si 1.925 5.556 20.349", "Si 3.849 2.223 20.343", "Si -0.003 2.221 22.707", "Si -1.929 5.556 22.698", "Si 1.925 5.557 22.708", "Si 3.849 2.224 22.698", "Si 1.928 1.109 23.485", "Si 5.769 1.112 23.493", "Si 3.851 4.442 23.494", "Si -0.004 4.447 23.483", "Si 1.929 1.109 25.842", "Si 5.766 1.114 25.853", "Si 3.852 4.442 25.856", "Si -0.006 4.449 25.838", "Si 3.848 -0.005 26.650", "Si -1.917 3.334 26.647", "Si 1.914 3.334 26.613", "Si -0.001 0.005 26.610", "Si 3.831 -0.016 29.013", "Si -1.897 3.345 29.009", "Ge 1.891 3.325 29.007", "Ge 0.019 0.018 29.002", "Si -0.025 2.229 29.863", "Si -1.913 5.544 29.814", "Ge 1.910 5.573 29.867", "Ge 3.872 2.216 29.812", "Si -0.023 2.210 32.226", "Ge -1.953 5.546 32.211", "Si 1.948 5.569 32.261", "Ge 3.871 2.238 32.247", "Ge 1.904 1.124 33.081", "Si 5.791 1.102 33.052", "Si 3.832 4.455 33.085", "Ge 0.017 4.436 33.043", "Si 1.944 1.122 35.480", "Ge 5.750 1.103 35.447", "Si 3.831 4.435 35.451", "Ge 0.018 4.459 35.477", "Si 3.830 0.011 36.308", "Ge -1.947 3.348 36.316", "Si 1.943 3.324 36.272", "Ge 0.019 -0.010 36.275", "Si 3.829 -0.010 38.675", "Si -1.906 3.345 38.712", "Ge 1.901 3.325 38.669", "Ge 0.019 0.013 38.708", "Si -0.018 2.234 39.535", "Si -1.905 5.547 39.502", "Ge 1.901 5.570 39.541", "Ge 3.868 2.212 39.504", "Si -0.020 2.213 41.903", "Ge -1.947 5.548 41.898", "Si 1.943 5.567 41.938", "Ge 3.868 2.235 41.936", "Ge 1.901 1.125 42.769", "Si 5.795 1.101 42.729", "Si 3.832 4.457 42.762", "Ge 0.018 4.434 42.732", "Si 1.943 1.122 45.165", "Ge 5.753 1.102 45.126", "Si 3.831 4.436 45.129", "Ge 0.019 4.457 45.165", "Si 3.831 0.012 45.989", "Ge -1.949 3.347 45.998", "Si 1.946 3.323 45.955", "Ge 0.019 -0.012 45.961", "Si 3.830 -0.009 48.356", "Si -1.907 3.344 48.395", "Ge 1.905 3.324 48.351", "Ge 0.020 0.011 48.393", "Si -0.016 2.235 49.214", "Si -1.903 5.546 49.187", "Ge 1.900 5.569 49.220", "Ge 3.868 2.210 49.191", "Si -0.018 2.214 51.580", "Ge -1.943 5.547 51.586", "Si 1.942 5.566 51.615", "Ge 3.868 2.233 51.625", "Ge 1.897 1.125 52.456", "Si 5.800 1.098 52.406", "Si 3.830 4.459 52.439", "Ge 0.023 4.431 52.422", "Si 1.938 1.123 54.853", "Ge 5.762 1.098 54.800", "Si 3.825 4.440 54.803", "Ge 0.024 4.452 54.857", "Si 3.834 0.016 55.653", "Ge -1.958 3.345 55.661", "Si 1.955 3.322 55.658", "Ge 0.020 -0.018 55.666"], "doped": ["Si 3.844 0.005 0.672", "Si -1.939 3.333 0.710", "Si 1.930 3.333 0.676", "Si -0.005 -0.006 0.714", "Si -0.001 2.225 1.461", "Si -1.924 5.558 1.476", "Si 1.913 5.553 1.464", "Si 3.841 2.218 1.480", "Si -0.005 2.224 3.817", "Si -1.928 5.557 3.827", "Si 1.913 5.554 3.817", "Si 3.839 2.219 3.829", "Si 1.915 1.110 4.608", "Si 5.769 1.109 4.597", "Si 3.841 4.445 4.597", "Si -0.006 4.443 4.607", "Si 1.913 1.111 6.958", "Si 5.766 1.109 6.950", "Si 3.839 4.445 6.951", "Si -0.009 4.444 6.956", "Si 3.841 -0.001 7.733", "Si -1.936 3.332 7.729", "Si 1.916 3.333 7.736", "Si -0.011 -0.002 7.735", "Si 3.839 -0.001 10.085", "Si -1.937 3.333 10.081", "Si 1.914 3.334 10.087", "Si -0.013 -0.002 10.087", "Si -0.013 2.222 10.863", "Si -1.936 5.554 10.862", "Si 1.913 5.555 10.869", "Si 3.839 2.222 10.863", "Si -0.015 2.222 13.215", "Si -1.938 5.553 13.213", "Si 1.911 5.555 13.221", "Si 3.838 2.222 13.214", "Si 1.912 1.109 13.985", "Si 5.761 1.111 13.998", "Si 3.838 4.443 13.998", "Si -0.014 4.443 13.998", "Si 1.911 1.110 16.332", "Si 5.760 1.112 16.351", "Si 3.837 4.443 16.351", "Si -0.016 4.443 16.351", "Si 3.831 0.000 17.123", "Si -1.939 3.332 17.137", "Si 1.910 3.326 17.120", "Si -0.009 0.001 17.119", "Si 3.828 0.002 19.475", "Si -1.939 3.332 19.493", "Si 1.910 3.323 19.470", "Si -0.007 0.003 19.468", "Si -0.011 2.218 20.272", "Si -1.941 5.558 20.267", "Si 1.915 5.553 20.204", "Si 3.832 2.219 20.267", "Si -0.012 2.217 22.631", "Si -1.941 5.560 22.625", "Si 1.919 5.551 22.537", "Si 3.830 2.218 22.624", "Si 1.913 1.108 23.418", "Si 5.758 1.078 23.358", "Si 3.822 4.450 23.379", "Si 0.012 4.459 23.348", "Si 1.915 1.110 25.784", "Si 5.742 1.031 25.706", "Si 3.769 4.480 25.740", "Si 0.046 4.498 25.693", "Si 3.826 -0.003 26.619", "Si -1.932 3.330 26.056", "Si 1.893 3.325 26.585", "Si -0.010 0.016 26.579", "Si 3.840 -0.024 29.001", "Si -1.888 3.344 29.594", "Ge 1.882 3.337 29.004", "Ge 0.003 0.017 28.999", "Si 0.064 2.178 30.010", "Si -1.909 5.632 29.914", "Ge 1.908 5.573 29.902", "Ge 3.804 2.173 29.913", "Si 0.025 2.186 32.354", "Ge -1.942 5.573 32.311", "Si 1.960 5.569 32.308", "Ge 3.861 2.220 32.350", "Ge 1.929 1.116 33.250", "Si 5.805 1.093 33.113", "Si 3.840 4.455 33.137", "Ge 0.035 4.436 33.103", "Si 1.964 1.118 35.620", "Ge 5.763 1.097 35.508", "Si 3.841 4.435 35.505", "Ge 0.036 4.459 35.540", "Si 3.857 0.002 36.392", "Ge -1.934 3.347 36.367", "Si 1.959 3.332 36.349", "Ge 0.025 -0.018 36.352", "Si 3.850 -0.015 38.749", "Si -1.893 3.345 38.763", "Ge 1.915 3.332 38.738", "Ge 0.027 0.008 38.778", "Si -0.007 2.235 39.586", "Si -1.892 5.543 39.556", "Ge 1.916 5.569 39.619", "Ge 3.883 2.212 39.557", "Si -0.010 2.213 41.950", "Ge -1.937 5.545 41.947", "Si 1.955 5.567 42.004", "Ge 3.880 2.235 41.985", "Ge 1.911 1.124 42.809", "Si 5.805 1.103 42.778", "Si 3.844 4.455 42.811", "Ge 0.027 4.432 42.781", "Si 1.951 1.121 45.201", "Ge 5.760 1.103 45.168", "Si 3.840 4.434 45.171", "Ge 0.025 4.455 45.207", "Si 3.838 0.012 46.021", "Ge -1.942 3.347 46.037", "Si 1.953 3.322 45.988", "Ge 0.027 -0.012 45.994", "Si 3.833 -0.009 48.383", "Si -1.903 3.344 48.426", "Ge 1.909 3.322 48.379", "Ge 0.025 0.010 48.421", "Si -0.013 2.234 49.237", "Si -1.899 5.546 49.211", "Ge 1.904 5.568 49.240", "Ge 3.872 2.209 49.214", "Si -0.017 2.213 51.596", "Ge -1.942 5.546 51.603", "Si 1.942 5.565 51.629", "Ge 3.869 2.231 51.642", "Ge 1.897 1.124 52.466", "Si 5.801 1.097 52.416", "Si 3.830 4.459 52.448", "Ge 0.023 4.430 52.432", "Si 1.935 1.122 54.857", "Ge 5.760 1.096 54.804", "Si 3.823 4.439 54.806", "Ge 0.021 4.451 54.861", "Si 3.831 0.015 55.651", "Ge -1.961 3.344 55.658", "Si 1.953 3.321 55.656", "Ge 0.018 -0.019 55.664", "F -1.780 3.261 27.827"]}, "run_times": ["r²SCAN relaxation in our DFT code, 44 runs (144 to 145 atoms): 94 to 483 s each on 16 vCPUs (AMD EPYC).", "search of the dopant's sites with the learned potential PET-MAD (144 atoms): 520 s on 16 vCPUs (AMD EPYC).", "r²SCAN single point in our DFT code, 18 runs (2 to 145 atoms): 4 to 168 s each on 16 vCPUs (AMD EPYC).", "r²SCAN single point in our DFT code, 8 runs (144 to 145 atoms): 152 to 417 s each on 32 vCPUs (AMD EPYC).", "HSE06 single point in our DFT code, 5 runs (144 to 145 atoms): 124 to 196 s each on 32 vCPUs (AMD EPYC).", "HSE06 single point in our DFT code, 5 runs (144 to 145 atoms): 87 to 132 s each on 16 vCPUs (AMD EPYC).", "r²SCAN relaxation in our DFT code, 4 runs (432 to 433 atoms): 217 to 569 s each on 32 vCPUs (AMD EPYC).", "r²SCAN single point in our DFT code, 4 runs (432 to 433 atoms): 240 to 1,479 s each on 60 vCPUs (Intel Xeon).", "r²SCAN band edges of a bulk crystal in our DFT code, 4 runs (2 to 8 atoms): 4 to 33 s each on 16 vCPUs (AMD EPYC).", "HSE06 band edges of a bulk crystal in our DFT code, 2 runs (2 to 8 atoms): 6 to 48 s each on 16 vCPUs (AMD EPYC)."]}